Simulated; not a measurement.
{"formula": "MoFePt4", "space_group": "C2/m", "property": "plasma frequency and Fermi velocity", "method": {"name": "r²SCAN", "program": "The DFT code and BoltzTraP2 26.3.1", "known_error": "In our tests on 28 metals, its plasma frequencies missed the measured ones by 13% in the median and were mostly too high, most of all in the magnets Fe and FeSn, at 1.7 and 2.6 times the measured."}, "notes": ["BoltzTraP2 interpolated the bands from 9945 irreducible k-points. The sums over the Fermi surface are at 300 K, without spin–orbit coupling. The plasma frequency is Drude's, unscreened. All electrons are taken to have one mean free path λ, which isn't calculated. Correlations that make electrons heavier are left out.", "These are the figures of the magnetic order that is given, and can change much with that order.", "The remaining notes are on the crystal's structure and ground state.", "r²SCAN puts the magnetic metals Cr, Fe and Co too low in energy beside many of their compounds, so one that has been made can seem unstable, most of all where that element is among its competing phases.", "r²SCAN can give a metal moments that are too large, or that the real one lacks, and can choose the wrong order."], "structure": {"cell": {"a": 4.739, "b": 8.366, "c": 4.748, "beta": 109.26}, "sites": [["Mo", "2a", 0, 0, 0], ["Fe", "2d", 0, 0.5, 0.5], ["Pt", "4g", 0, 0.337, 0], ["Pt", "4h", 0, 0.1609, 0.5]], "relaxed_in": "r²SCAN", "starting_structure": "a calculated one from the Alexandria database"}, "values": {"plasma_frequency_eV": 3.18, "rms_fermi_velocity_1e5_m_per_s": 3.29, "resistivity_times_mean_free_path_1e-16_ohm_m2": 19.0, "lowest_plasma_frequency_eV": 2.12, "highest_plasma_frequency_eV": 4.29, "resistivity_times_mean_free_path_along_best_axis_1e-16_ohm_m2": 12.2, "resistivity_times_mean_free_path_along_worst_axis_1e-16_ohm_m2": 39.0}, "ground_state": {"method": "r²SCAN", "program": "dft", "energy_above_hull_meV_per_atom": 42, "magnetic_order": "antiferromagnetic"}, "repeats": [{"of": "a sum over the Fermi surface", "report": ["It gave no result. It was stopped before it finished."], "run_times": {"this_calculation": ["BoltzTraP2, band interpolation and Boltzmann transport, 2 runs (24 atoms, 26 bands): 5 s (76 irreducible k-points) and 6 s (212 irreducible k-points) on 4 vCPUs (AMD EPYC)."]}}], "notes_on_the_results": {"notes": ["The plasma frequency is 4.29 eV at 5° from [101], 2.72 at 5° from [10−1] and 2.12 along b, with a root mean square of 3.18. On their own k-mesh, these sums have 0.53 states per eV and atom at the Fermi level.", "The resistivity times λ is 12.2 × 10⁻¹⁶ Ω m² at 6° from [101], 19.7 at 6° from [10−1] and 39.0 along b, with a harmonic mean of 19.0."]}, "run_times": {"this_property": ["r²SCAN single point with band energies, 73 runs (24 atoms, 324 k-points, spin-polarised): from 2.0 min (bands at 261 k-points) to 4.2 min (bands at 262 k-points) on 16 vCPUs (AMD EPYC), summing to 3.8 h.", "BoltzTraP2, band interpolation and Boltzmann transport, 4 runs (24 atoms, 26 bands): from 7 s (76 irreducible k-points) to 18 s (1,353 irreducible k-points) on 4 vCPUs (AMD EPYC), summing to 45 s.", "BoltzTraP2, band interpolation and Boltzmann transport, 2 runs (24 atoms, 26 bands): 43 s (3,700 irreducible k-points) and 6.4 min (9,945 irreducible k-points) on 32 vCPUs.", "Together these used 64 vCPU-hours."]}}